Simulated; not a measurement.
{"fragment": "Hacac", "formula": "C5H8O2", "abbreviations": {"Hacac": "acetylacetone (enol), C5H8O2"}, "face": "CsCl-type RuSi(110)", "about": "Part of a network of reactions for the thermal atomic layer deposition of RuSi on itself. The slab was cut from the crystal at rev-vdW-DF2's lattice (a = 2.931 Å), and is 6.3 Å thick, with its lowest 50% of atoms held and Ru and Si outermost. In rev-vdW-DF2 it had the lowest surface energy of 8 endings of 5 low-index faces that aren't polar, each in its smallest cell, at chemical potentials midway between those of the film's equilibria with its two neighbouring solids. In rev-vdW-DF2's tests of this slab with Cl, CO and an adatom, a finer k-mesh than the energies' moved an energy of adsorption by up to 0.03 eV (1.5%), a wider cell (where the site was the same) by 0.02 eV (1.1%), and more held layers by 0.04 eV (2.2%), where the percentages are of those energies' mean size. The film is taken to be this form of the crystal, though it may grow in another, or be amorphous.", "method": "Plane-wave PAW DFT. rev-vdW-DF2 made the structures and vibrations, from starts that learned potentials proposed, and r²SCAN+rVV10, optB88-vdW and RPBE are single points on those structures. optB88-vdW is close kin to rev-vdW-DF2, so their agreement shows little, and RPBE has no dispersion, so it binds large fragments too weakly. A star marks what is adsorbed. Each fragment is alone in its cell on a clean face, where a film that grows is crowded and rough. Energies are electronic, with no zero-point energy unless they say so. The slab is Ru32Si32, with its lowest 32 atoms held, in a cell of 0.97 nm² by 25 Å, with a dipole correction. Its k-mesh is 2×2 shifted for structures and 3×3 for energies, which are extrapolated from a Gaussian smearing of 0.2 eV. Each energy had a search for lower electronic states. rev-vdW-DF2's also tested for a magnet, and the other methods have spin only where it found one. Free molecules and solids were relaxed in rev-vdW-DF2 too, in cells and meshes of their own, and each method has one cutoff for them and the slab. Atoms count as bonded within 1.22 times the sum of their covalent radii plus 0.1 Å, and hollows of different stacking aren't told apart. Wavenumbers are with the slab held still, so by the reduced mass the stretch of a bond to one of its atoms is too low, by up to about half where that atom is much the lighter.", "search": "The learned potential PET-MAD relaxed 112 starts, which were made by docking it at random sites. It then tried 96 changes to the lowest. Another learned potential relaxed 144 more starts. DFT relaxed 5 of the proposed structures.", "known_errors": ["Against 9 binding energies of H, O and small molecules on Ru, Rh and Ir, derived from measurements, the mean absolute error was 0.33 eV (29% of the mean size) in rev-vdW-DF2, 0.49 (43%) in r²SCAN+rVV10, 0.33 (29%) in optB88-vdW and 0.29 (25%) in RPBE. In rev-vdW-DF2, all of them were too strong. RPBE's error is mostly that of NH₃ and two alkanes, which it binds too weakly or not at all. In rev-vdW-DF2, 7 differences between them of over 0.2 eV (0.61 on average) were 25% off, and 100% had the right sign. So rev-vdW-DF2 missed our pass mark (0.2 eV and 25%, with differences under 50% off and 85% right in sign). Trends between faces are barely tested. No measured case had a halogen, a precursor or a large ligand, or was on Mo or a compound.", "A random 75 early fragments were searched again, about three times as hard and from another seed. In rev-vdW-DF2 that found a state over 0.1 eV lower (3% of a mean formation energy) in 6 of them, by at most 0.8 eV. The larger ones among them had had about 50 to 65 starts on PET-MAD, where later ones have 112."], "adsorption_energy_eV": {"reaction": "Hacac(g) → Hacac*", "rev-vdW-DF2": -0.89, "r²SCAN+rVV10": -0.94, "optB88-vdW": -0.95, "RPBE": 0.66, "range": "1.61 eV, 187% of their mean size (0.06 eV without RPBE)", "signs": "differ, but only by RPBE's"}, "formation_energy_eV": {"reaction": "5 CH4(g) + 2 H2O(g) → Hacac* + 8 H2(g)", "rev-vdW-DF2": 4.41, "r²SCAN+rVV10": 5.08, "optB88-vdW": 4.27, "RPBE": 6.77, "range": "2.50 eV, 49% of their mean size (0.81 eV without RPBE)", "signs": "agree"}, "desorption": {"about": "Whole, by detailed balance with an ideal gas, assuming that every collision sticks with no barrier, on 15 sites a nm². It may react sooner. The adsorbate's atoms vibrate harmonically on a rigid slab, with imaginary modes and those under 50 cm⁻¹ raised to that, which understates the entropy of what is loosely bound.", "°C": [200, 300, 400], "rev-vdW-DF2_zero_point_change_on_adsorbing_eV": 0.03, "free_energy_of_adsorption_at_10_Pa_eV": {"rev-vdW-DF2": [0.64, 0.95, 1.26], "r²SCAN+rVV10": [0.59, 0.9, 1.2], "optB88-vdW": [0.57, 0.88, 1.19]}, "log10_rate_constant_per_s": {"rev-vdW-DF2": [10.7, 12.2, 13.2], "r²SCAN+rVV10": [10.2, 11.8, 12.8], "optB88-vdW": [10.0, 11.6, 12.7], "range": [0.7, 0.6, 0.5]}, "unbound_at_this_structure_or_too_weakly_bound_for_a_rate_in": ["RPBE"]}, "in_rev-vdW-DF2": {"bonded": "C to 1 Ru (×2); O to 1 Si", "bonds_to_the_slab_Å": {"C5–Ru(s)": [2.23], "O6–Si(s)": [1.73], "C7–Ru(s)": [2.33]}, "own_bonds_Å": {"C1–C5": 1.52, "C5–O6": 1.46, "C5–C7": 1.5, "C7–C9": 1.41, "C9–C10": 1.49, "C9–O14": 1.32}, "bader_charge_e": -0.81, "bader_charges_e": {"C1": 0.04, "C5": 0.28, "O6": -1.28, "C7": -0.12, "C9": 0.61, "C10": 0.03, "O14": -1.12}, "work_function_eV": {"clean": 5.14, "with_it": 4.46}, "d_band_centre_of_the_bonded_atoms_when_clean_eV": -1.33, "largest_move_of_a_slab_atom_Å": 0.41, "wavenumbers_cm-1": "74 87 116 129 154 188 213 249 267 293 375 400 444 465 554 598 662 760 841 901 928 959 991 1005 1007 1047 1134 1163 1342 1344 1348 1380 1408 1415 1421 1426 1515 2893 2923 2935 2988 2994 3021 3036 3042", "poses_and_their_eV_above_it_on_the_structures_mesh": [["C to 1 Ru (×2); O to 1 Si", 0.0], ["C to 1 Ru", 0.12], ["C to 1 Ru (×2); O to 1 Ru", 0.12], ["O to 1 Si (×2); C to 1 Ru (×2)", 0.28], ["C to 1 Ru (×2); O to 1 Si; C to 1 Si; O to 1 Ru", 0.37]], "structure_Å": "C1 0.00 0.00 3.11; H2 1.01 -0.44 3.10; H3 0.09 1.08 2.97; H4 -0.46 -0.19 4.10; C5 -0.86 -0.62 2.02; O6 -2.19 -0.03 2.06; C7 -1.02 -2.11 2.15; H8 -0.09 -2.67 2.30; C9 -2.12 -2.73 2.80; C10 -2.10 -4.14 3.26; H11 -2.12 -4.14 4.36; H12 -3.00 -4.68 2.92; H13 -1.21 -4.68 2.91; O14 -3.21 -2.07 3.18; H15 -3.08 -1.11 2.87; Ru(s) -0.07 -0.26 -0.02; Si(s) -2.58 -0.05 0.37; Ru(s) -1.67 -2.64 -0.02"}, "run_times": ["a search for a fragment's poses with the learned potential PET-MAD (79 atoms): 619 s on 16 vCPUs (Intel Xeon).", "relaxations with a learned potential, and not DFT (79 atoms): 23 s on one shared H100.", "rev-vdW-DF2 relaxation of a slab, 6 runs (64 to 79 atoms): 22 to 989 s each on 16 vCPUs (AMD EPYC, Intel Xeon).", "rev-vdW-DF2 single point on a slab, with a search for lower electronic states, 3 runs (64 to 79 atoms): 13 to 164 s each on 16 vCPUs (AMD EPYC).", "r²SCAN+rVV10 single point on a slab, with a search for lower electronic states, 2 runs (64 to 79 atoms): 79 to 315 s each on 16 vCPUs (AMD EPYC, Intel Xeon).", "optB88-vdW single point on a slab, with a search for lower electronic states, 2 runs (64 to 79 atoms): 22 to 34 s each on 16 vCPUs (AMD EPYC).", "RPBE single point on a slab, with a search for lower electronic states, 2 runs (64 to 79 atoms): 19 to 131 s each on 16 vCPUs (AMD EPYC, Intel Xeon).", "rev-vdW-DF2 force constants of an adsorbate by finite differences in the DFT code, 3 runs (79 atoms): 258 to 494 s each on 16 vCPUs (AMD EPYC, Intel Xeon)."]}